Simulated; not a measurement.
{"formula": "CaYCuSe3", "space_group": "Cmcm", "property": "surface energy and band edges", "of": {"face": "(0 1 0)", "termination": "Ca, with 2 Se at 1.33 Å beneath it as cut"}, "method": {"name": "r²SCAN on a slab, with HSE06 for the band edges that are marked so", "program": "dft", "known_error": "In our tests on ten faces, ionisation energies were on average 0.4 eV off in HSE06 and 0.8 in r²SCAN, and up to 1.1 and 1.7 too low (MgO), and seven faces' affinities 0.3 and 0.4 eV off on average, and up to 0.9 and 1.2; the surface energy is untested."}, "notes": ["The band edges are the crystal's own, and leave out the face's states in the gap.", "The cut parts a slightly buckled plane of atoms, and a face that ends in the whole plane can have very different values.", "The cut breaks 9.4 Ca–Se (2.99 Å) bonds per nm², besides 9.4 Ca–Se (3.76 Å) contacts, for the two new faces together.", "The slab is bare and stoichiometric. A learned potential (PET-OMat) chose its cut and starting positions, from which r²SCAN relaxed it, with its middle held. A reconstruction may have been missed.", "The remaining notes are on the crystal's structure and ground state.", "r²SCAN puts Cu's and Ag's filled d levels too high, so such a compound's gap is typically 0.6 to 1.1 eV too narrow, and can close."], "structure": {"cell": {"a": 3.994, "b": 13.166, "c": 10.63}, "sites": [["Ca", "4c", 0, 0.2432, 0.25], ["Y", "4a", 0, 0, 0], ["Cu", "4c", 0, 0.5245, 0.25], ["Se", "4c", 0, 0.9126, 0.25], ["Se", "8f", 0, 0.3579, 0.5735]], "relaxed_in": "r²SCAN", "starting_structure": "a calculated one, made by putting other elements into a structure from the Materials Project or the Crystallography Open Database and relaxing it with the learned potential PET-OMat", "slab": {"atoms": 36, "thickness_A": 19.7, "surface_cell": {"a": 3.99, "b": 10.63, "gamma": 90.0}}}, "values": {"surface_energy_J_per_m2": 0.51, "ionisation_energy_eV": 3.62, "electron_affinity_eV": 2.31, "ionisation_energy_hse06_eV": 4.02, "electron_affinity_hse06_eV": 2.19, "gap_at_face_eV": 1.1, "filled_surface_states_above_valence_top_eV": 0.21, "tensile_surface_stress_averaged_over_directions_N_per_m": -0.8, "outer_atoms_move_out_from_slab_middle_A": {"Ca": -0.71}}, "ground_state": {"method": "r²SCAN", "program": "dft", "energy_above_hull_meV_per_atom": 0, "magnetic_order": "none"}, "run_times": {"this_property": ["The learned potential PET-OMat, first guess at the structure, which DFT may not use (12 atoms): 8 s on 4 vCPUs (AMD EPYC).", "The learned potential PET-OMat, screening and relaxations of candidate slabs, 3 runs (at most 128 atoms): from 34 s (1 face) to 6.2 min (14 faces) on 16 vCPUs (AMD EPYC), summing to 8.0 min.", "r²SCAN relaxation in a fixed cell, 3 runs (cell with vacuum): from 34 s (24 atoms, 10 k-points, 6 steps) to 67 s (24 atoms, 10 k-points, 5 steps) on 4 vCPUs (AMD EPYC 9R45), summing to 2.6 min.", "r²SCAN single point, 6 runs: from 20 s (12 atoms, 144 k-points) to 79 s (36 atoms, 16 k-points, cell with vacuum) on 4 vCPUs (AMD EPYC), summing to 4.3 min.", "r²SCAN relaxation in a fixed cell, 3 runs (cell with vacuum): from 57 s (36 atoms, 18 k-points, 5 steps) to 2.7 min (60 atoms, 12 k-points, 7 steps) on 16 vCPUs (Intel Xeon), summing to 5.6 min.", "r²SCAN single point, 4 runs: from 25 s (36 atoms, 24 k-points, cell with vacuum) to 95 s (60 atoms, 16 k-points, cell with vacuum) on 16 vCPUs (Intel Xeon), summing to 3.9 min.", "r²SCAN single point, 3 runs (cell with vacuum): from 74 s to 99 s (both of those: 24 atoms, 10 k-points) on 4 vCPUs (Intel Xeon), summing to 4.4 min.", "r²SCAN single point with band energies, 3 runs (bands at 21 k-points, cell with vacuum): from 71 s (36 atoms, 24 k-points) to 3.0 min (60 atoms, 16 k-points) on 16 vCPUs (Intel Xeon), summing to 6.8 min.", "r²SCAN single point with band energies, 2 runs (12 atoms, bands at 1 k-point): 19 s (24 k-points) and 26 s (81 k-points) on 4 vCPUs (Intel Xeon).", "HSE06 single point with band energies (12 atoms, 81 k-points, bands at 2 k-points): 58 s on 16 vCPUs (Intel Xeon).", "HSE06 single point, 3 runs (cell with vacuum): from 82 s to 3.3 min (both of those: 24 atoms, 10 k-points) on 16 vCPUs, summing to 6.3 min.", "Together these used 9.2 vCPU-hours.", "These runs were for 3 cuts of its faces together."]}}